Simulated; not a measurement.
{"formula": "NaCuO", "space_group": "I4/mmm", "property": "spin–orbit splittings at the band edges", "method": {"name": "r²SCAN with spin–orbit coupling", "program": "our DFT code", "known_error": "In our tests on 11 semiconductors with no atom heavier than tellurium, r²SCAN's split-off energies were typically 5% under the measured ones (in Carrier and Wei, arXiv:cond-mat/0403409), while its gaps are usually too narrow, and its spin splittings have had only one test against measurement (Sakano et al., arXiv:1205.3005)."}, "notes": ["The bands, and so the gap, were made self-consistent with spin–orbit coupling, with no atom moved.", "The crystal has an inversion, which with time reversal keeps every level twofold, so no band's spins are split.", "The remaining notes are on the crystal's structure and ground state.", "r²SCAN puts Cu's and Ag's filled d levels too high, so such a compound's gap is typically 0.8 to 1.5 eV too narrow, and can close."], "values": {"r²SCAN_gap_without_the_coupling_eV": 1.67, "r²SCAN_gap_with_the_coupling_eV": 1.65, "valence_top_at": "Γ", "conduction_bottom_at": "Γ", "valence_spin_splitting_meV": 0, "valence_spin_splitting_coefficient_α_eV_Å": 0, "conduction_spin_splitting_meV": 0, "conduction_spin_splitting_coefficient_α_eV_Å": 0}, "structure": {"cell": {"a": 8.748, "c": 4.665}, "sites": [["Na", "8i", 0.3268, 0, 0], ["Cu", "8h", 0.3511, 0.3511, 0], ["O", "8j", 0.2052, 0.5, 0]], "relaxed_in": "r²SCAN", "starting_structure": "a measured one from the Crystallography Open Database"}, "ground_state": {"method": "r²SCAN", "program": "our DFT code", "energy_above_hull_meV_per_atom": 0, "magnetic_order": "none"}, "repeats": [{"of": "a study of the band edges with spin–orbit coupling", "report": ["VASP calculated the crystal again in r²SCAN with spin–orbit coupling, self-consistently and with no atom moved. VASP's levels were taken at the k-points of our DFT code's edges. The bands without the coupling are our DFT code's.", "Band gap with the coupling: 1.66 eV, direct, at Γ.", "Without the coupling, neither edge is a threefold level that lies clear of the other bands, so no split-off energy is given.", "The crystal has an inversion, which with time reversal keeps every level twofold, so no band's spins are split."]}], "notes_on_the_results": {"notes": ["Without the coupling, neither edge is a threefold level that lies clear of the other bands, so no split-off energy is given."]}, "run_times": {"this_property": ["Our DFT code, r²SCAN+SOC single point with band energies (12 atoms, 48 k-points, with a search for the band edges over many further k-points): 10 s on 16 vCPUs (AMD EPYC)."]}}